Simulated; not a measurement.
{"formula": "V2Co3B2", "space_group": "Cmmm", "property": "plasma frequency and Fermi velocity", "method": {"name": "r²SCAN", "program": "The DFT code and BoltzTraP2 26.3.1", "known_error": "In our tests on 28 metals, its plasma frequencies missed the measured ones by 13% in the median and were mostly too high, most of all in the magnets Fe and FeSn, at 1.7 and 2.6 times the measured."}, "notes": ["BoltzTraP2 interpolated the bands from 1296 irreducible k-points. The sums over the Fermi surface are at 300 K, without spin–orbit coupling. The plasma frequency is Drude's, unscreened. All electrons are taken to have one mean free path λ, which isn't calculated. Correlations that make electrons heavier are left out.", "These are the figures of the magnetic order that is given, and can change much with that order.", "The remaining notes are on the crystal's structure and ground state.", "r²SCAN puts the magnetic metals Cr, Fe and Co too low in energy beside many of their compounds, so one that has been made can seem unstable, most of all where that element is among its competing phases.", "r²SCAN can give a metal moments that are too large, or that the real one lacks, and can choose the wrong order."], "structure": {"cell": {"a": 2.931, "b": 15.468, "c": 3.022}, "sites": [["V", "4i", 0, 0.1736, 0], ["Co", "2a", 0, 0, 0], ["Co", "4j", 0, 0.4208, 0.5], ["B", "4j", 0, 0.2804, 0.5]], "relaxed_in": "r²SCAN", "starting_structure": "a calculated one from the Alexandria database"}, "values": {"plasma_frequency_eV": 3.44, "rms_fermi_velocity_1e5_m_per_s": 2.8, "resistivity_times_mean_free_path_1e-16_ohm_m2": 13.5, "lowest_plasma_frequency_eV": 2.83, "highest_plasma_frequency_eV": 3.81, "resistivity_times_mean_free_path_along_best_axis_1e-16_ohm_m2": 11.3, "resistivity_times_mean_free_path_along_worst_axis_1e-16_ohm_m2": 18.3, "spin_polarisation_of_current_percent": 18}, "ground_state": {"method": "r²SCAN", "program": "dft", "energy_above_hull_meV_per_atom": 86, "magnetic_order": "ferromagnetic"}, "notes_on_the_results": {"notes": ["The plasma frequency is 3.81 eV along a, 3.60 along c and 2.83 along b, with a root mean square of 3.44.", "The resistivity times λ is 11.3 × 10⁻¹⁶ Ω m² along a, 12.8 along c and 18.3 along b, with a harmonic mean of 13.5.", "The mean plasma frequency is 2.64 eV for the majority spin and 2.21 eV for the minority spin, which add in squares. In these sums the two spins have 0.23 and 0.33 states per eV and atom, with root-mean-square velocities of 3.37 and 2.33 × 10⁵ m/s. With one relaxation time, the current's spin polarisation is 18%, in favour of the majority spin."]}, "run_times": {"this_property": ["r²SCAN single point with band energies, 6 runs (7 atoms, 1,280 k-points, spin-polarised): from 12 s to 27 s (both of those: bands at 648 k-points) on 16 vCPUs, summing to 1.7 min.", "BoltzTraP2, band interpolation and Boltzmann transport, 3 runs (7 atoms, 13 bands): from 7 s (238 irreducible k-points) to 12 s (1,296 irreducible k-points) on 4 vCPUs (Intel Xeon), summing to 27 s.", "Together these used 30 vCPU-minutes."]}}